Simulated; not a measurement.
{"formula": "YPd2P2", "space_group": "I4/mmm", "property": "optical response and colour of a metal", "method": {"name": "r²SCAN", "program": "dft", "known_error": "In our tests on 21 metals, its reflectance near 633 nm missed the measured one by 4 percentage points in the median, but by 19 to 28 in copper, TiN and AuAl₂, and in an earlier test by 38 in VN."}, "notes": ["The spectrum is that of independent particles, without local fields or spin–orbit coupling. The free electrons' damping isn't calculated, but taken as 0.1 eV. The transitions between bands are smeared by 0.1 eV, and their lifetimes, which would smooth peaks and dips, are left out.", "A reflectance is a flat surface's at normal incidence, and the colour is that of its mirror reflection in daylight. They and ε are means over polarisations. The film is free-standing and has that mean ε, and the sunlight is AM1.5G. The sphere is far smaller than the wavelength, and a value for a range is a mean over photon energy.", "The lowest plasmon is taken as the first energy at which ε₁ rises through zero with an ε₂ under 2, or under 5 if that zero is sharp. The strongest peak of energy loss can lie far higher. Over 8 eV ε₁ often grazes zero, so the plasmon can be many eV wide, and another zero could have counted. Its energy hasn't been tested against measurement."], "structure": {"cell": {"a": 4.082, "c": 9.871}, "sites": [["Y", "2a", 0, 0, 0], ["Pd", "4d", 0, 0.5, 0.25], ["P", "4e", 0, 0, 0.3891]], "relaxed_in": "r²SCAN", "starting_structure": "a calculated one from the Materials Project"}, "values": {"unscreened_plasma_energy_of_free_electrons_eV": 4.5, "least_unscreened_plasma_energy_over_polarisations_eV": 4.29, "polarisation_of_plasmon_and_onset": "along c", "lowest_plasmon_eV": 16.15, "interband_onset_eV": null, "reflectance_percent": {"450 nm": 44, "550 nm": 45, "633 nm": 44, "650 nm": 44}, "permittivity_at_633_nm": {"ε1": 1.4, "ε2": 12}, "interband_ε2": {"0.5 eV": 11, "0.75 eV": 12, "1 eV": 30, "1.25 eV": 23, "1.5 eV": 17, "2 eV": 11, "3 eV": 12, "5 eV": 6.8}, "colour_CIELAB": {"L*": 73, "a*": 0, "b*": 1, "C*": 1}, "sunlight_absorbed_by_an_opaque_piece_percent": 50, "daylight_through_a_10_nm_film_percent": 36, "width_of_hyperbolic_range_eV": 0.0, "absorption_of_a_small_sphere_in_water_um2_per_um3": {"400 to 700 nm": 16, "700 to 1350 nm": 7.7}, "mean_interband_ε2_from_800_to_2500_nm": 20}, "ground_state": {"method": "r²SCAN", "program": "dft", "energy_above_hull_meV_per_atom": 46, "magnetic_order": "none"}, "notes_on_the_results": {"notes": ["The free electrons' plasma energy is 4.50 eV (4.3 across c and 4.9 along c). The plasmon is given for light polarised along c, where the crystal conducts best. That polarisation's ε₁ first rises through zero at 0.70 eV, but with an ε₂ of 12 that is too damped to count as a plasmon. The lowest zero that is sharp, or has little loss, is the plasmon at 16.15 eV.", "Up to 8 eV, the mean ε₂ of the transitions between bands has local peaks of 30 at 1.1 eV and 9.2 at 7.4 eV. For light polarised along c, the ε₂ of the transitions between bands is already over 1 at 0.3 eV, the lowest energy that is looked at, so no onset is given. A clear window, in which it stays under 1 just above the plasmon, is looked for only where the plasmon lies under 5 eV.", "At 633 nm, by axis, ε is 7.1 + 8.8i across c and −10 + 18i along c. Depending on the polarisation, it reflects 34% across c and 65% along c, a contrast of 31 points.", "The absorption of a small sphere of it in water has no strong, clear peak between 0.5 and 5 eV, but rises to 46 μm² per μm³ by 5 eV. The sphere's plasmon needs ε₁ near −3.5 and a small ε₂.", "From 1.33 eV to 3.03 eV, ε₁ is negative for one polarisation and positive for another, and that is the widest of several such stretches. But to count as hyperbolic it has to be larger in size than ε₂ in both, and no such range is 0.05 eV wide. Within that stretch it comes nearest at 2.04 eV, where ε is 8.1 + 8.8i across c and −9.2 + 15i along c."]}, "run_times": {"this_property": ["r²SCAN single point with independent-particle optics (5 atoms, 864 k-points, 71 bands, k·p interpolation between the k-points): 37 s on 4 vCPUs (AMD EPYC)."]}}